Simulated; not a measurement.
{"formula": "HfNbMnFe", "space_group": "F-43m", "property": "optical response and colour of a metal", "method": {"name": "r²SCAN", "program": "dft", "known_error": "In our tests on 21 metals, its reflectance near 633 nm missed the measured one by 4 percentage points in the median, but by 19 to 28 in copper, TiN and AuAl₂, and in an earlier test by 38 in VN."}, "notes": ["The spectrum is that of independent particles, without local fields or spin–orbit coupling. The free electrons' damping isn't calculated, but taken as 0.1 eV. The transitions between bands are smeared by 0.1 eV, and their lifetimes, which would smooth peaks and dips, are left out.", "A reflectance is a flat surface's at normal incidence, and the colour is that of its mirror reflection in daylight. They and ε are means over polarisations. The film is free-standing and has that mean ε, and the sunlight is AM1.5G. The sphere is far smaller than the wavelength, and a value for a range is a mean over photon energy.", "These are the figures of the magnetic order that is given, and can change much with that order. The plasma energy and colour can be far off if the moments are false. Its magnetic order, with its orbitals, has less symmetry than the structure, and so adds to any difference between polarisations. Domains, or warmth, would average that part out.", "The lowest plasmon is taken as the first energy at which ε₁ rises through zero with an ε₂ under 2, or under 5 if that zero is sharp. The strongest peak of energy loss can lie far higher. Over 8 eV ε₁ often grazes zero, so the plasmon can be many eV wide, and another zero could have counted. Its energy hasn't been tested against measurement.", "The remaining notes are on the crystal's structure and ground state.", "r²SCAN puts the magnetic metals Cr, Fe and Co too low in energy beside many of their compounds, so one that has been made can seem unstable, most of all where that element is among its competing phases.", "r²SCAN can give a metal moments that are too large, or that the real one lacks, and can choose the wrong order."], "structure": {"cell": {"a": 6.181}, "sites": [["Hf", "4a", 0, 0, 0], ["Nb", "4b", 0.5, 0.5, 0.5], ["Mn", "4c", 0.25, 0.25, 0.25], ["Fe", "4d", 0.75, 0.75, 0.75]], "relaxed_in": "r²SCAN", "starting_structure": "a calculated one from the Alexandria database"}, "values": {"unscreened_plasma_energy_of_free_electrons_eV": 2.65, "lowest_plasmon_eV": 11.51, "interband_onset_eV": null, "reflectance_percent": {"450 nm": 61, "550 nm": 57, "633 nm": 57, "650 nm": 57}, "permittivity_at_633_nm": {"ε1": 12, "ε2": 32}, "interband_ε2": {"0.5 eV": 81, "0.75 eV": 54, "1 eV": 31, "1.25 eV": 27, "1.5 eV": 26, "2 eV": 31, "3 eV": 27, "5 eV": 11}, "colour_CIELAB": {"L*": 80, "a*": 1, "b*": -3, "C*": 3}, "sunlight_absorbed_by_an_opaque_piece_percent": 42, "daylight_through_a_10_nm_film_percent": 13, "absorption_of_a_small_sphere_in_water_um2_per_um3": {"400 to 700 nm": 7.8, "700 to 1350 nm": 3.8}, "mean_interband_ε2_from_800_to_2500_nm": 40}, "ground_state": {"method": "r²SCAN", "program": "dft", "energy_above_hull_meV_per_atom": 162, "magnetic_order": "antiferromagnetic"}, "notes_on_the_results": {"notes": ["The mean ε₁ first rises through zero at 0.94 eV, but with an ε₂ of 35 that is too damped to count as a plasmon. The lowest zero that is sharp, or has little loss, is the plasmon at 11.51 eV.", "Up to 8 eV, the mean ε₂ of the transitions between bands has local peaks of 32 at 2.6 eV and 15 at 5.6 eV. It is already over 1 at 0.3 eV, the lowest energy that is looked at, so no onset is given. A clear window, in which it stays under 1 just above the plasmon, is looked for only where the plasmon lies under 5 eV.", "The absorption of a small sphere of it in water has no strong, clear peak between 0.5 and 5 eV, but rises to 51 μm² per μm³ by 5 eV. The sphere's plasmon needs ε₁ near −3.5 and a small ε₂.", "From 0.42 eV to 0.56 eV, ε₁ is negative for one polarisation and positive for another. But to count as hyperbolic it has to be larger in size than ε₂ in both, and no such range is 0.05 eV wide. Within that stretch it comes nearest at 0.49 eV, where ε is −6.6 + 82i along c and 2.3 + 90i along b."]}, "run_times": {"this_property": ["r²SCAN single point with independent-particle optics (8 atoms, 2,048 k-points, 148 bands, k·p interpolation between the k-points, spin-polarised): 2.3 min on 16 vCPUs (AMD EPYC)."]}}